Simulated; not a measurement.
{"formula": "SrPd2InGa2", "space_group": "P-3m1", "property": "orbital make-up of the electronic states", "method": {"name": "r²SCAN, with Löwdin's projections of the states", "program": "our DFT code", "known_error": "In our tests on 61 crystals, our DFT code and VASP agreed within 0.05 eV on a centre and 1 point on a share nine times in ten, but another choice of orbitals often changes a share by 10 to 60% of itself, and typically moves a centre by 0.1 eV, or by 0.3 for an early metal's d and 0.7 for a metal's p."}, "notes": ["Our DFT code projects the states on free atoms' orbitals, made orthogonal by Löwdin's method, and our own script averages over energy, so counts and shares are approximate.", "A shell's centre is the mean energy of the middle 80% of its filled states, over all its element's atoms, and its marks are the means around their 10% and 90% points. Its count includes its share of the bonds, so a formally empty shell has one too.", "Energies are from the Fermi level, and states are counted down to −12 eV, or −17 for In 5s, In 5p, Ga 4s and Ga 4p. A shell may have gaps between its marks, so its centre is a mean and needn't be a level. Weight in a distant band can pull a mark far out, and the centre too.", "Densities of states are of both spins, and are converged to about 5%, except beside narrow peaks and in dips. Those at the Fermi level are averaged over about 0.1 eV, so beside a steep edge they take in its tail.", "The rest of the states lies in shells that aren't named, such as most elements' outer s, or in no orbital, as between the atoms. Most metals' empty p shells aren't projected on, so their neighbours' counts and shares take in part of that weight.", "The empty d shell of Sr is projected on for the shares, and not for the counts.", "The d shell of Sr is wide enough to take in part of the neighbours' states, so its weight at the Fermi level can be too high.", "These states are calculated without spin–orbit coupling, which would split In 5p."], "structure": {"cell": {"a": 4.416, "c": 7.441}, "sites": [["Sr", "1a", 0, 0, 0], ["Pd", "2d", "1/3", "2/3", 0.3403], ["In", "1b", 0, 0, 0.5], ["Ga", "2d", "1/3", "2/3", 0.7128]], "relaxed_in": "r²SCAN", "starting_structure": "a calculated one from the Alexandria database"}, "values": {"filled_shells": {"Pd 4d": {"electrons_per_atom": 9.3, "centre_eV": -3.37, "lower_mark_eV": -4.9, "upper_mark_eV": -2.1}, "In 5s": {"electrons_per_atom": 1.0, "centre_eV": -6.46, "lower_mark_eV": -9.4, "upper_mark_eV": -1.6}, "In 5p": {"electrons_per_atom": 2.0, "centre_eV": -4.16, "lower_mark_eV": -8.0, "upper_mark_eV": -0.7}, "Ga 4s": {"electrons_per_atom": 1.3, "centre_eV": -6.15, "lower_mark_eV": -8.7, "upper_mark_eV": -1.4}, "Ga 4p": {"electrons_per_atom": 2.3, "centre_eV": -2.62, "lower_mark_eV": -6.2, "upper_mark_eV": -0.4}}, "states_at_the_fermi_level_per_eV_per_atom": 0.28, "mean_states_per_eV_per_atom_in_ranges_from_the_fermi_level": {"−1.5 to 0 eV": 0.41, "−0.3 to 0 eV": 0.31, "0 to 0.3 eV": 0.34, "0 to 1.5 eV": 0.36}, "shares_at_the_fermi_level_percent": {"Ga 4p": 38, "Sr 4d": 17, "Pd 4d": 17, "In 5p": 14, "Ga 4s": 5, "In 5s": 2, "the rest": 7}, "states_at_the_fermi_level_per_eV_per_atom_of_its_element": {"Sr 4d": 0.3, "Pd 4d": 0.15, "In 5s": 0.029, "In 5p": 0.24, "Ga 4s": 0.039, "Ga 4p": 0.33}}, "ground_state": {"method": "r²SCAN", "program": "our DFT code", "energy_above_hull_meV_per_atom": 60, "magnetic_order": "none"}, "notes_on_the_results": {"notes": ["Within 1.5 eV of the Fermi level the density of states, per eV and atom and averaged over about 0.1 eV, is highest (0.55) at the lower end of that range. Within 1.5 eV of the Fermi level it is lowest (0.28) at −0.10 eV."]}, "run_times": {"this_property": ["Our DFT code, r²SCAN single point with density of states, 2 runs (6 atoms, 405 k-points, 2,601-point k-mesh for the density of states): 13 s each on 16 vCPUs (AMD EPYC).", "Of these, the runs added for the analysis of the shells (methods run: r²SCAN) used 3.5 vCPU-minutes.", "Of these, the runs added for the analysis of the Fermi level (methods run: r²SCAN) used 3.5 vCPU-minutes.", "A calculation may also rest on runs that weren't added for it."]}}